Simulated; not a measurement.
{"formula": "Ti(SeO3)2", "space_group": "R3", "property": "band gap under pressure", "method": {"name": "r²SCAN+rVV10, from cells of slightly less and more volume with the shape and atoms relaxed, at 0 K", "program": "dft", "known_error": "In our tests of r²SCAN on nine mostly stiff crystals without moments, the gap's dE/d ln V was on average 1.0 eV from the measured one and its dE/dP 7 meV per GPa, though a soft crystal's error per GPa can be many times that."}, "notes": ["Its molecules, chains or layers are only weakly bound to one another, so the modulus, and any slope per GPa, is rough.", "The remaining notes are on the crystal's structure and ground state.", "The gap in r²SCAN+rVV10 is typically 20 to 30% too narrow, by our tests."], "values": {"gap_slope_with_pressure_meV_per_GPa": -92.5, "gap_slope_with_log_volume_eV": 2.53, "least_direct_gap_slope_with_log_volume_eV": 1.9, "hydrostatic_bulk_modulus_GPa": 27.3}, "structure": {"cell": {"a": 4.898, "c": 18.217}, "sites": [["Ti", "3a", 0, 0, 0], ["Se", "3a", 0, 0, 0.2298], ["Se", "3a", 0, 0, 0.4374], ["O", "9b", -0.0028, 0.6295, 0.6025], ["O", "9b", -0.0026, 0.3684, 0.7314]], "relaxed_in": "r²SCAN+rVV10", "starting_structure": "a calculated one from the Alexandria database"}, "ground_state": {"method": "r²SCAN+rVV10", "program": "dft", "energy_above_hull_meV_per_atom": 64, "band_gap_eV": 2.7, "magnetic_order": "none"}, "notes_on_the_results": {"notes": ["With 2% less and more volume (steps of 0.02 in ln V), and the shape and atoms relaxed, the pressure changes by +0.61 and −0.48 GPa, which is a bulk modulus of 27.3 GPa. Each 1% of volume changes a by 0.11% and c by 0.77%.", "The r²SCAN+rVV10 gap changes by −53 meV when squeezed and by +48 meV when stretched, so dE/d ln V is 2.53 eV and dE/dP is −92.5 meV per GPa.", "The least direct gap changes by −40 meV when squeezed and by +36 meV when stretched, so its dE/d ln V is 1.90 eV and its dE/dP is −69.6 meV per GPa.", "The remaining notes are on the crystal's structure and ground state.", "The crystal lies 64 meV per atom above another structure of this formula, a measured one (COD 1530271) in space group P2_1/c."]}, "run_times": {"this_property": ["r²SCAN+rVV10 relaxation in a fixed cell, 5 runs (9 atoms, 320 k-points): from 9 s (1 step) to 35 s (5 steps) on 16 vCPUs, summing to 77 s.", "r²SCAN+rVV10 single point with band energies, 3 runs (9 atoms, 81 k-points, bands at 52 k-points): 18 to 19 s each on 4 vCPUs (Intel Xeon), summing to 55 s.", "Together these used 24 vCPU-minutes."]}}